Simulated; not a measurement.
{"material": "NbSi₂ on β-Ga₂O₃(001)", "family": "contacts to zinc oxide and gallium oxide", "design": {"semiconductor": "beta-Ga2O3", "face": "(001)", "contact": "NbSi2"}, "name": "NbSi₂ on β-Ga₂O₃(001)", "semiconductor": "beta-Ga2O3", "semiconductor_face": "(001)", "contact": "NbSi2", "contact_structure": "CrSi₂ type", "contact_space_group": "P6_222", "spin": "none, so any magnetic order is left out", "terminating_element": null, "segregated_element": null, "method": "Periodic cells of alternating semiconductor and contact, each with two interfaces and its own orientation of the contact, which takes the strain. The learned potential PET-MAD chose each cell's endings and arrangement. The DFT code then relaxed all but the semiconductor's middle in r²SCAN (PAW, 480 eV). A barrier joins r²SCAN's Fermi level to the bulk's HSE06 band edges through the electrostatic potential in that middle. It and the interface energy are means of the cell's two interfaces. The interface energy is against the bulk semiconductor and the strained contact, whose strain energy is the learned potential's, at the chemical potentials given, which are in the middle of any range that is left free, and against the pure element for any added atoms. That with no reservoir has each cell at the potentials that favour it least, of those that the two crystals allow. A relaxation has settled once its forces are under 0.12 eV/Å and the next step promises under 0.03 eV, or once they are under 0.35 eV/Å and two steps have gained under 0.03 eV.", "check_against_measurements": {"summary": "This method failed its comparison with measurements on such contacts. Against published electron barriers of 28 contacts on ZnO and β-Ga₂O₃, it was 0.57 eV off (root mean square), and 0.28 eV too low on average. The difference between two contacts was 0.75 eV off, which is worse than the 0.25 eV of predicting none, as it makes barriers vary with the metal far more than measured ones do. Compounds and interface energies are unchecked. That comparison came before the search was made to favour stoichiometric faces, and a rerun of most of its cases was still worse than predicting none. The calculated gaps of ZnO and β-Ga₂O₃ are only 2.50 and 4.19 eV, against a measured 3.35 (as quoted in Allen's thesis, University of Canterbury, 2008) and 4.88 (as quoted by Mock et al., Physical Review B 96, 245205, 2017), so hole barriers are probably too low. So these values are this method's, and aren't known to be a real contact's.", "properties": {}}, "notes": ["with one cell, the barrier is that of the arrangement found, and another search could give a different one", "every interface is clean and at 0 K; the search lets the outer 3 to 4 Å of each crystal mix, which for a reactive metal can take up most or all of the contact, as that may be only 11 Å thick", "the search is short and can miss the lowest arrangement, and the barriers have no image lowering or band bending", "the k-mesh is shifted to leave out the zone's centre, so states at a band's very edge aren't sampled; a negative barrier means that the Fermi level lies in the band, and its size is rough", "in choosing the cells, any more or less O than a stoichiometric face has was priced at whichever end of the semiconductor's range of chemical potentials favours it least"], "caution": "Some of these results are doubtful; see the notes after them.", "electron_barrier_eV": 0.53, "hole_barrier_eV": 3.65, "hse06_band_gap_eV": 4.19, "interface_energy_J_per_m2": 1.39, "interface_energy_with_no_reservoir_J_per_m2": 1.85, "values_are": "means over the cells", "cells_without_a_result": 0, "barrier_standard_error_eV": 0.27, "barrier_standard_error_is": "from the 0.27 eV by which such a contact's cells usually scatter", "chemical_potentials_against_the_elements_eV": {"Ga": -2.61, "O": -1.74, "Nb": -0.8, "Si": -0.4}, "cells": [{"contact_face": "(10-10)", "contact_strains_percent": [-5.0, -6.9], "area_angstrom2": 55.9, "formula": "Ga48Nb22O72Si36", "electron_barrier_eV": 0.53, "hole_barrier_eV": 3.65, "interface_energy_J_per_m2": 1.39, "k_mesh": [4, 4, 1], "largest_force_eV_per_angstrom": 0.031, "relaxation_settled": true, "thickest_mixed_layer_angstrom": 0.0, "contact_atoms": 58, "contact_atoms_over_3.6_angstrom_from_the_semiconductors": 38, "structure_from_the_learned_potential": {"lattice_angstrom": [[4.557, 6.128, 0.0], [-4.557, 6.128, 0.0], [0.006, 2.672, 37.44]], "species": ["Si", "Si", "Si", "Si", "Nb", "Nb", "Si", "Si", "Si", "Si", "Si", "Si", "Nb", "Nb", "Nb", "Nb", "O", "O", "O", "Ga", "Ga", "Ga", "O", "O", "O", "Ga", "Ga", "Ga", "O", "O", "O", "O", "O", "O", "Ga", "Ga", "Ga", "O", "O", "O", "Ga", "Ga", "Ga", "O", "O", "O", "O", "O", "O", "Ga", "Ga", "Ga", "O", "O", "O", "Ga", "Ga", "Ga", "O", "O", "O", "O", "O", "O", "Ga", "Ga", "Ga", "O", "O", "O", "Ga", "Ga", "Ga", "O", "O", "O", "O", "O", "O", "Ga", "Ga", "Ga", "O", "O", "O", "Ga", "Ga", "Ga", "O", "O", "O", "O", "O", "O", "Ga", "Ga", "Ga", "O", "O", "O", "Ga", "Ga", "Ga", "O", "O", "O", "O", "O", "O", "Ga", "Ga", "Ga", "O", "O", "O", "Ga", "Ga", "Ga", "O", "O", "O", "O", "O", "O", "Ga", "Ga", "Ga", "O", "O", "O", "Ga", "Ga", "Ga", "O", "O", "O", "Nb", "Nb", "Nb", "Nb", "Si", "Si", "Si", "Si", "Si", "Si", "Nb", "Nb", "Si", "Si", "Si", "Si", "Si", "Si", "Nb", "Nb", "Nb", "Nb", "Si", "Si", "Si", "Si", "Si", "Si", "Nb", "Nb", "Si", "Si", "Si", "Si", "Si", "Si", "Nb", "Nb", "Nb", "Nb", "Si", "Si"], "cartesian_positions_angstrom": [[-1.509, 5.472, -15.094], [0.686, 7.462, -15.09], [3.062, 5.473, -15.09], [0.657, 1.333, -15.082], [1.869, 3.39, -14.523], [1.864, 9.536, -14.499], [-1.515, 7.499, -13.736], [0.713, 5.419, -13.739], [-3.881, 5.448, -13.694], [3.03, 7.513, -13.637], [-0.432, 3.424, -13.112], [-0.359, 9.519, -13.06], [2.951, 5.414, -12.307], [0.816, 1.356, -12.297], [0.692, 7.386, -12.296], [-1.564, 5.522, -12.286], [-2.931, 6.311, -10.738], [-0.106, 6.288, -10.716], [3.021, 6.279, -10.537], [-1.474, 3.485, -10.448], [-0.094, 9.622, -10.38], [1.639, 3.556, -10.378], [1.469, 8.45, -10.299], [0.066, 2.292, -10.203], [-1.499, 8.532, -9.801], [0.009, 0.495, -9.388], [-1.52, 6.667, -9.393], [1.511, 6.622, -9.374], [0.046, 10.827, -8.907], [-1.508, 4.669, -8.854], [1.49, 4.71, -8.82], [0.014, 6.778, -8.109], [-3.045, 6.758, -8.108], [3.046, 6.767, -8.075], [-3.019, 4.799, -7.468], [-0.01, 4.804, -7.452], [3.024, 4.824, -7.414], [1.52, 9.02, -7.233], [0.006, 2.897, -7.208], [-1.522, 9.062, -7.106], [-3.037, 8.091, -6.779], [-0.0, 8.103, -6.777], [3.041, 8.104, -6.77], [-1.52, 5.164, -6.289], [0.013, 11.285, -6.301], [1.504, 5.186, -6.277], [3.038, 7.611, -5.033], [0.004, 7.606, -5.036], [-3.042, 7.597, -5.036], [-1.519, 4.751, -4.484], [0.0, 10.878, -4.484], [1.519, 4.751, -4.484], [-1.519, 9.885, -4.196], [0.0, 3.757, -4.196], [1.519, 9.885, -4.196], [-1.519, 7.976, -3.866], [0.0, 1.848, -3.866], [1.519, 7.976, -3.866], [-1.519, 6.085, -3.178], [0.0, 12.213, -3.178], [1.519, 6.085, -3.178], [3.038, 8.141, -2.462], [0.0, 8.141, -2.462], [-3.038, 8.141, -2.462], [3.038, 6.251, -1.775], [0.0, 6.251, -1.775], [-3.038, 6.251, -1.775], [3.038, 4.341, -1.445], [0.0, 4.341, -1.445], [-3.038, 4.341, -1.445], [-1.519, 3.348, -1.156], [0.0, 9.476, -1.156], [1.519, 3.348, -1.156], [-1.519, 6.604, -0.616], [0.0, 0.476, -0.616], [1.519, 6.604, -0.616], [-1.519, 2.88, 0.616], [0.0, 9.008, 0.616], [1.519, 2.88, 0.616], [-1.519, 6.136, 1.156], [0.0, 0.008, 1.156], [1.519, 6.136, 1.156], [3.038, 5.143, 1.445], [0.0, 5.143, 1.445], [-3.038, 5.143, 1.445], [-1.519, 9.361, 1.775], [0.0, 3.233, 1.775], [1.519, 9.361, 1.775], [-1.519, 7.471, 2.462], [0.0, 1.343, 2.462], [1.519, 7.471, 2.462], [-1.519, 3.399, 3.178], [0.0, 9.527, 3.178], [1.519, 3.399, 3.178], [3.038, 7.636, 3.866], [0.0, 7.636, 3.866], [-3.038, 7.636, 3.866], [3.038, 5.727, 4.196], [0.0, 5.727, 4.196], [-3.038, 5.727, 4.196], [-1.519, 4.734, 4.484], [0.0, 10.861, 4.484], [1.519, 4.734, 4.484], [-1.519, 8.002, 5.034], [0.004, 1.878, 5.036], [1.516, 8.015, 5.035], [-1.52, 4.319, 6.289], [0.014, 10.456, 6.302], [1.504, 4.298, 6.278], [-1.515, 7.509, 6.77], [0.002, 1.38, 6.776], [1.521, 7.52, 6.777], [3.036, 6.55, 7.103], [0.006, 6.587, 7.207], [-3.035, 6.592, 7.233], [3.025, 4.661, 7.415], [-0.01, 4.681, 7.452], [-3.019, 4.684, 7.468], [-1.51, 8.847, 8.073], [1.511, 8.853, 8.104], [0.014, 2.706, 8.108], [1.488, 4.775, 8.822], [-1.508, 4.812, 8.854], [0.047, 10.913, 8.907], [1.512, 2.865, 9.372], [-1.52, 2.812, 9.388], [0.011, 8.991, 9.391], [3.057, 7.074, 9.794], [0.062, 7.189, 10.203], [-3.088, 7.163, 10.299], [-0.094, 12.119, 10.378], [1.637, 5.927, 10.379], [-1.479, 5.997, 10.446], [-1.536, 9.336, 10.53], [-0.108, 3.192, 10.719], [1.624, 9.294, 10.732], [-1.554, 3.953, 12.276], [0.706, 2.086, 12.294], [0.826, 8.113, 12.297], [2.947, 4.068, 12.306], [4.205, 6.085, 13.059], [-0.419, 6.044, 13.105], [-1.516, 8.088, 13.633], [0.677, 10.157, 13.687], [3.05, 8.107, 13.735], [0.715, 4.054, 13.746], [-2.691, 6.068, 14.494], [1.874, 6.085, 14.522], [0.664, 8.145, 15.08], [-1.491, 10.13, 15.086], [0.695, 2.014, 15.09], [-1.508, 4.004, 15.09], [-0.416, 6.073, 15.75], [4.152, 6.075, 15.78], [0.728, 4.011, 16.588], [0.732, 10.135, 16.584], [3.011, 8.14, 16.59], [-1.549, 8.139, 16.589], [1.869, 6.076, 17.369], [-2.686, 6.074, 17.368], [-1.592, 4.024, 18.048], [-1.594, 10.153, 18.046], [0.777, 1.998, 18.05], [0.774, 8.123, 18.044], [-0.41, 6.074, 18.717], [4.148, 6.074, 18.718], [2.968, 8.125, 19.391], [-1.588, 8.126, 19.389], [0.771, 4.026, 19.394], [0.774, 10.151, 19.388], [-2.687, 6.076, 20.067], [1.867, 6.074, 20.066], [-1.55, 4.01, 20.848], [-1.548, 10.138, 20.847], [0.73, 8.139, 20.849], [0.734, 2.014, 20.854], [-0.412, 6.076, 21.688], [4.155, 6.074, 21.658]]}, "structure_relaxed_in_r2scan": {"lattice_angstrom": [[4.557, 6.128, 0.0], [-4.557, 6.128, 0.0], [-0.002, 2.739, 37.487]], "species": ["Si", "Si", "Si", "Si", "Nb", "Nb", "Si", "Si", "Si", "Si", "Si", "Si", "Nb", "Nb", "Nb", "Nb", "O", "O", "O", "Ga", "Ga", "Ga", "O", "O", "O", "Ga", "Ga", "Ga", "O", "O", "O", "O", "O", "O", "Ga", "Ga", "Ga", "O", "O", "O", "Ga", "Ga", "Ga", "O", "O", "O", "O", "O", "O", "Ga", "Ga", "Ga", "O", "O", "O", "Ga", "Ga", "Ga", "O", "O", "O", "O", "O", "O", "Ga", "Ga", "Ga", "O", "O", "O", "Ga", "Ga", "Ga", "O", "O", "O", "O", "O", "O", "Ga", "Ga", "Ga", "O", "O", "O", "Ga", "Ga", "Ga", "O", "O", "O", "O", "O", "O", "Ga", "Ga", "Ga", "O", "O", "O", "Ga", "Ga", "Ga", "O", "O", "O", "O", "O", "O", "Ga", "Ga", "Ga", "O", "O", "O", "Ga", "Ga", "Ga", "O", "O", "O", "O", "O", "O", "Ga", "Ga", "Ga", "O", "O", "O", "Ga", "Ga", "Ga", "O", "O", "O", "Nb", "Nb", "Nb", "Nb", "Si", "Si", "Si", "Si", "Si", "Si", "Nb", "Nb", "Si", "Si", "Si", "Si", "Si", "Si", "Nb", "Nb", "Nb", "Nb", "Si", "Si", "Si", "Si", "Si", "Si", "Nb", "Nb", "Si", "Si", "Si", "Si", "Si", "Si", "Nb", "Nb", "Nb", "Nb", "Si", "Si"], "cartesian_positions_angstrom": [[-1.486, 5.442, -15.084], [0.683, 7.411, -15.079], [3.077, 5.442, -15.091], [0.678, 1.283, -15.089], [1.889, 3.35, -14.494], [1.88, 9.494, -14.538], [-1.489, 7.468, -13.716], [0.699, 5.383, -13.745], [-3.896, 5.399, -13.713], [3.055, 7.462, -13.662], [-0.426, 3.382, -13.148], [-0.328, 9.46, -13.129], [2.943, 5.346, -12.328], [0.837, 1.303, -12.298], [0.75, 7.346, -12.271], [-1.579, 5.481, -12.286], [-2.946, 6.296, -10.713], [-0.11, 6.293, -10.707], [3.02, 6.292, -10.539], [-1.485, 3.464, -10.434], [-0.11, 9.62, -10.374], [1.646, 3.587, -10.4], [1.46, 8.438, -10.255], [0.094, 2.301, -10.22], [-1.527, 8.537, -9.772], [0.008, 0.488, -9.419], [-1.525, 6.683, -9.398], [1.514, 6.614, -9.381], [0.025, 10.831, -8.855], [-1.513, 4.682, -8.816], [1.496, 4.717, -8.791], [0.01, 6.787, -8.089], [-3.053, 6.768, -8.091], [3.047, 6.786, -8.065], [-3.024, 4.824, -7.467], [-0.01, 4.829, -7.451], [3.031, 4.842, -7.429], [1.52, 9.048, -7.166], [0.002, 2.924, -7.149], [-1.523, 9.083, -7.052], [-3.038, 8.102, -6.785], [-0.002, 8.113, -6.779], [3.04, 8.111, -6.771], [-1.521, 5.192, -6.264], [0.01, 11.308, -6.275], [1.509, 5.206, -6.257], [3.038, 7.628, -5.016], [0.004, 7.624, -5.019], [-3.042, 7.618, -5.021], [-1.519, 4.751, -4.484], [0.0, 10.878, -4.484], [1.519, 4.751, -4.484], [-1.519, 9.885, -4.196], [0.0, 3.757, -4.196], [1.519, 9.885, -4.196], [-1.519, 7.976, -3.866], [0.0, 1.848, -3.866], [1.519, 7.976, -3.866], [-1.519, 6.085, -3.178], [0.0, 12.213, -3.178], [1.519, 6.085, -3.178], [3.038, 8.141, -2.462], [0.0, 8.141, -2.462], [-3.038, 8.141, -2.462], [3.038, 6.251, -1.775], [0.0, 6.251, -1.775], [-3.038, 6.251, -1.775], [3.038, 4.341, -1.445], [0.0, 4.341, -1.445], [-3.038, 4.341, -1.445], [-1.519, 3.348, -1.156], [0.0, 9.476, -1.156], [1.519, 3.348, -1.156], [-1.519, 6.604, -0.616], [0.0, 0.476, -0.616], [1.519, 6.604, -0.616], [-1.519, 2.88, 0.616], [0.0, 9.008, 0.616], [1.519, 2.88, 0.616], [-1.519, 6.136, 1.156], [0.0, 0.008, 1.156], [1.519, 6.136, 1.156], [3.038, 5.143, 1.445], [0.0, 5.143, 1.445], [-3.038, 5.143, 1.445], [-1.519, 9.361, 1.775], [0.0, 3.233, 1.775], [1.519, 9.361, 1.775], [-1.519, 7.471, 2.462], [0.0, 1.343, 2.462], [1.519, 7.471, 2.462], [-1.519, 3.399, 3.178], [0.0, 9.527, 3.178], [1.519, 3.399, 3.178], [3.038, 7.636, 3.866], [0.0, 7.636, 3.866], [-3.038, 7.636, 3.866], [3.038, 5.727, 4.196], [0.0, 5.727, 4.196], [-3.038, 5.727, 4.196], [-1.519, 4.734, 4.484], [0.0, 10.861, 4.484], [1.519, 4.734, 4.484], [-1.519, 7.982, 5.016], [0.004, 1.858, 5.019], [1.515, 7.991, 5.021], [-1.521, 4.29, 6.264], [0.01, 10.429, 6.275], [1.509, 4.275, 6.256], [-1.517, 7.495, 6.771], [-0.003, 1.365, 6.778], [1.519, 7.504, 6.785], [3.035, 6.524, 7.051], [0.002, 6.555, 7.149], [-3.038, 6.559, 7.166], [3.03, 4.636, 7.429], [-0.01, 4.65, 7.452], [-3.024, 4.654, 7.468], [-1.51, 8.821, 8.064], [1.504, 8.837, 8.091], [0.009, 2.691, 8.09], [1.496, 4.76, 8.792], [-1.513, 4.796, 8.816], [0.024, 10.903, 8.856], [1.513, 2.863, 9.381], [-1.526, 2.793, 9.398], [0.008, 8.989, 9.419], [3.029, 7.066, 9.772], [0.093, 7.175, 10.22], [-3.097, 7.166, 10.256], [-0.11, 12.113, 10.375], [1.645, 5.888, 10.4], [-1.485, 6.01, 10.436], [-1.537, 9.313, 10.538], [-0.11, 3.182, 10.707], [1.61, 9.306, 10.714], [-1.582, 3.989, 12.286], [0.748, 2.123, 12.27], [0.835, 8.166, 12.297], [2.94, 4.124, 12.329], [4.228, 6.137, 13.126], [-0.427, 6.087, 13.146], [-1.504, 8.134, 13.661], [0.658, 10.197, 13.714], [3.067, 8.128, 13.715], [0.696, 4.086, 13.746], [-2.679, 6.102, 14.536], [1.888, 6.118, 14.492], [0.677, 8.184, 15.088], [-1.483, 10.154, 15.091], [0.681, 2.057, 15.078], [-1.489, 4.026, 15.084], [-0.392, 6.102, 15.77], [4.153, 6.108, 15.802], [0.749, 4.045, 16.599], [0.75, 10.17, 16.599], [3.007, 8.168, 16.6], [-1.554, 8.163, 16.595], [1.879, 6.105, 17.411], [-2.679, 6.102, 17.397], [-1.591, 4.052, 18.081], [-1.592, 10.175, 18.083], [0.791, 2.031, 18.083], [0.786, 8.156, 18.076], [-0.399, 6.103, 18.742], [4.156, 6.103, 18.742], [2.966, 8.159, 19.402], [-1.59, 8.154, 19.404], [0.785, 4.049, 19.409], [0.791, 10.174, 19.402], [-2.679, 6.103, 20.087], [1.878, 6.1, 20.074], [-1.555, 4.043, 20.89], [-1.55, 10.166, 20.886], [0.749, 8.161, 20.886], [0.751, 2.035, 20.886], [-0.393, 6.104, 21.715], [4.152, 6.099, 21.683]]}}], "notes_on_the_results": {"notes": ["the search could add or remove atoms at the chemical potentials given, as if from a reservoir, and the interface energy includes what that gained; had the two crystals been their only source, with pure elements left over, the same cells would give 1.85 J/m², or less if those elements reacted in turn", "the valence edge is the highest level on the k-mesh, without spin–orbit coupling, so the gap and the hole barrier may be a little over this method's converged values"]}, "run_times": ["structure search with the learned potential PET-MAD (178 atoms): 897 s on 16 vCPUs (Intel Xeon).", "r²SCAN relaxation (178 atoms): 193 s on 16 vCPUs (AMD EPYC).", "r²SCAN single point (178 atoms): 580 s on 16 vCPUs (AMD EPYC)."]}